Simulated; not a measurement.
{"formula": "Mg2(SeO3)F2", "space_group": "Pnma", "property": "large polarons", "method": {"name": "r²SCAN, by Fröhlich's model and Feynman's solution of it, from the band masses, the Born charges and the vibrations at Γ", "program": "dft", "known_error": "In our tests on six simple semiconductors and halides, the electrons' coupling lay within 20% of the value that follows from measurements in five (listed by Devreese, arXiv:cond-mat/0004497) and was half of it in CuCl (whose measured phonon we took from memory), and holes, edges of d or f bands and compounds of Pb, Bi or Po weren't tested."}, "notes": ["Spin–orbit coupling is left out. Where an edge is made of the levels of Se, other than s levels, it can change that carrier's mass severalfold, and the other values change with the mass.", "Masses are in electron masses, at the polar phonons' energy from each band edge, and α is the Fröhlich coupling. The model leaves out short-range forces, which can trap a carrier whatever its α.", "Here k is in the reciprocal vectors of the cell that is given.", "The remaining notes are on the crystal's structure and ground state.", "The gap in r²SCAN is typically 20 to 30% too narrow, by our tests."], "structure": {"cell": {"a": 7.156, "b": 10.107, "c": 5.193}, "sites": [["Mg", "8d", 0.0938, 0.0629, 0.2469], ["Se", "4c", 0.3193, 0.25, 0.8477], ["O", "4c", 0.163, 0.25, 0.1027], ["O", "8d", 0.0407, 0.621, 0.4273], ["F", "8d", 0.159, 0.5417, 0.9251]], "relaxed_in": "r²SCAN", "starting_structure": "a guess, made by putting other elements into another crystal's structure, and relaxing or resizing it with learned potentials"}, "values": {"electron_frohlich_coupling": 5.7, "electron_polaron_binding_meV": null, "electron_polaron_mass_m_e": null, "hole_frohlich_coupling": 8.02, "hole_polaron_binding_meV": null, "hole_polaron_mass_m_e": null, "mean_longitudinal_polar_phonon_meV": 67}, "ground_state": {"method": "r²SCAN", "program": "dft", "energy_above_hull_meV_per_atom": 0, "magnetic_order": "none"}, "notes_on_the_results": {"notes": ["ε∞ is 2.68 and ε₀ is 6.66, and 1/ε∞ − 1/ε₀, as a mean over directions, is 0.222. The longitudinal polar modes that screen most lie between 39 and 106 meV.", "Electrons, at a point near k = (0, 0, 0.14): the conductivity mass is 2.6, and α uses ⟨√m⟩² = 3.1. Summed over the polar modes, α is 5.70, and with a mean phonon of 67 meV the length √(ħ/2mω) is 4.3 Å. The polaron is bound by 421 meV, and its mass is 33. With the band's anisotropy, the coupling is taken to add to the polaron's mass as α = 6.84 would in a round band. By direction and band, the masses run from about 1.5 to 10 or more, so one mass stands for them only roughly. The polaron's binding and mass count as no value, since so strongly coupled a carrier may well trap itself and hop, which a large polaron's model doesn't describe.", "Holes, at the zone-boundary point k = (0, 0.5, 0.5): the conductivity mass is 5.4, and α uses ⟨√m⟩² = 6.2, over 2 bands. Summed over the polar modes, α is 8.02, and with a mean phonon of 67 meV the length √(ħ/2mω) is 3.0 Å. The polaron is bound by 655 meV, and its mass is 880. With the band's anisotropy, the coupling is taken to add to the polaron's mass as α = 10.77 would in a round band. The bands' mixing, which is left out, would make the polaron heavier. By direction and band, the masses run from about 2.7 to 64 or more, so one mass stands for them only roughly. The polaron's binding and mass count as no value, since so strongly coupled a carrier may well trap itself and hop, which a large polaron's model doesn't describe."]}, "run_times": {"this_property": ["r²SCAN DFPT Γ-point phonons, permittivity and Born charges with their ground state (32 atoms, 36 k-points, further k-points of its own for the field's response): 78 s on 16 vCPUs (AMD EPYC).", "r²SCAN single point with band energies, 5 runs (32 atoms, 36 k-points): from 7 s (bands at 10 k-points) to 21 s (bands at 106 k-points) on 16 vCPUs, summing to 63 s.", "r²SCAN single point with band energies, 2 runs (32 atoms, 36 k-points): 16 s (bands at 6 k-points) and 17 s (bands at 1 k-point) on 4 vCPUs (AMD EPYC).", "Together these used 40 vCPU-minutes."]}}